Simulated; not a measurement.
{"formula": "CuMg2WO6", "space_group": "P2_1/c", "property": "effective masses", "method": {"name": "r²SCAN without spin–orbit coupling or phonons, as the bare bands' conductivity masses, averaged over each edge's carriers at 300 K", "program": "The DFT code and BoltzTraP2 26.3.1"}, "notes": ["A carrier's mass is the harmonic mean over directions.", "The distance to the next band is the least at one k-point, among the states within 0.1 eV of the edge.", "The moments are held in their order, which a real crystal may have lost at 300 K. Another order, even of nearly the same energy, can halve or double a heavy mass.", "The remaining notes are on the crystal's structure and ground state.", "r²SCAN can choose the wrong magnetic order, or give one to a crystal that really has none."], "caution": "Some of these results are doubtful; see the notes after them.", "structure": {"cell": {"a": 4.986, "b": 5.105, "c": 9.578, "beta": 119.97}, "sites": [["Cu", "2a", 0, 0, 0], ["Mg", "4e", 0.2029, 0.0407, 0.7198], ["W", "2d", 0.5, 0, 0.5], ["O", "4e", 0.1464, 0.1923, 0.4634], ["O", "4e", 0.205, 0.7107, 0.3884], ["O", "4e", 0.449, 0.1223, 0.3014]], "relaxed_in": "r²SCAN", "starting_structure": "a calculated one from the Materials Project"}, "values": {"electron_mass_mₑ": 4.4, "electron_masses_by_direction_mₑ": {"at 3° from a": 3.0, "along b": 3.1, "at 3° from the normal to the ab plane": 36}, "electron_density_of_states_mass_mₑ": 8.5, "effective_density_of_conduction_states_at_300_K_per_cm3": 6.3e+20, "distance_to_the_next_conduction_band_of_its_spin_eV": 0.0, "hole_mass_mₑ": 9.0, "hole_masses_by_direction_mₑ": {"along b": 6.1, "at 5° from a": 9.5, "at 5° from the normal to the ab plane": 16}, "hole_density_of_states_mass_mₑ": 16, "effective_density_of_valence_states_at_300_K_per_cm3": 1.6e+21, "distance_to_the_next_valence_band_of_its_spin_eV": 0.0}, "ground_state": {"method": "r²SCAN", "program": "dft", "energy_above_hull_meV_per_atom": 90, "magnetic_order": "antiferromagnetic"}, "notes_on_the_results": {"notes": ["The gap of these bands, 1.49 eV, is well under HSE06's, 3.44, but HSE06 can overstate the gaps of such compounds, so either may be the nearer.", "The magnetic cell is twice as large as the crystal's primitive cell. That folds the bands, so the next band can be the same one, brought from another wavevector.", "The remaining notes are on the crystal's structure and ground state.", "Without a U, the gap in r²SCAN of a compound with moments on an open d shell can be several times too narrow."], "on_the_method": {"known_error": "We have no test on magnets or on bands as narrow as its electrons' and holes', whose masses depend strongly on the functional, and whose real carriers often hop as small polarons."}}, "run_times": {"this_property": ["r²SCAN single point with band energies, 8 runs (40 atoms, 96 k-points, spin-polarised): from 37 s (bands at 2 k-points) to 2.3 min (bands at 279 k-points) on 16 vCPUs (AMD EPYC), summing to 13 min.", "BoltzTraP2, band interpolation and Boltzmann transport (40 atoms, 12 bands, 529 irreducible k-points): 9 s on 4 vCPUs (AMD EPYC).", "Together these used 3.6 vCPU-hours."]}}